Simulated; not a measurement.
{"material": "amorphous SiO₂/largely crystalline HfO₂ with an oxide layer of Al, at 3.6×10¹⁴ cations/cm²", "family": "thinner and thicker dipole layers between amorphous silica and largely crystalline hafnia", "design": {"dopant": "Al", "codopant": null, "share": 50, "cations": 4}, "added_cations_1e14_per_cm2": {"Al": 3.63}, "method": "Learned potentials made this structure. NEP89 quenched the two films, and PET-MAD relaxed them, and then, with every mass set to 25 u, melted the middle of the stack at 5000 K, held it at 3200 K for 4.5 ps, cooled it to 1400 K in 9 ps and then to 100 K, and relaxed it. r²SCAN at 500 eV (PAW, Γ point, dipole correction) then relaxed it for up to 12 steps, towards 0.12 eV/Å. Atoms tagged 0 stayed where the potentials put them, and those tagged 2 moved as one body. The undoped stacks' and crystalline oxides' values were calculated beforehand in the DFT code, with the same PAW files. A threshold shift is the vacuum step of a blank, which is the same stack with a layer of HfO₂, less this stack's. The blank's layer has as many cations as this one. What HSE06 adds to the blank is taken from a blank with eight. No cell was tested for whether bonds still join the silica to the hafnia.", "check_against_measurements": "At this dose the method failed its check. With La, Al and Y, mean shifts from the blank were 0.165 V off, where predicting no shift gives 0.166, though the three came out in the measured order. From the stack with no layer, which wasn't the check's zero, they were 0.05 V off. The measured values were interpolated or scaled from other doses, and the other elements and quantities are unchecked at this one. Measured with Al alone, in other stacks: +40 mV for each 10¹⁴/cm² (Suarez-Segovia et al., IEEE Electron Device Letters), and +0.12 V for 0.56 nm of its oxide (Zheng et al., IEEE Transactions on Electron Devices, 2022).", "limits": "There is no silicon channel, gate metal or fixed charge, and the layer was put at the interface by hand. The potentials have no explicit long-range electrostatics. PET-MAD's energies favour large dipoles more than r²SCAN's do, so it probably exaggerates differences between layers. The slab's free faces can set its gap. The melt's height is fixed by an assumed volume for each oxide, which the added thickness mostly repeats.", "note": "This is one small glass. Its step scatters from glass to glass by 0.6 to 1.2 V, depending on the layer, so only the mean of many is a prediction. A state's shares are as the DFT code divides it among the atoms, and another division would give other shares.", "zero_of_the_shifts": "The blank only adds HfO₂ to HfO₂, which should shift nothing, yet its vacuum step lies 0.21 ± 0.05 V from that of the stack with no layer, for an unknown cause. So the zero of these shifts is unsure by about that much, and those from the blank were mostly more negative than the measured ones.", "threshold_shift_of_all_cells_V": {"mean": 0.254, "standard_error": 0.081, "cells": 128, "mean_from_the_stack_with_no_layer": 0.468}, "r2SCAN": {"vacuum_step_hafnia_less_silica_eV": 0.721, "slab_gap_eV": 3.492, "highest_filled_state_shares": {"O": 0.95, "Si": 0.0, "Hf": 0.05, "Al": 0.0}, "lowest_empty_state_shares": {"O": 0.7, "Si": 0.29, "Hf": 0.01, "Al": 0.0}, "threshold_shift_V": -2.184, "largest_force_left_eV_per_angstrom": 0.105, "dopants": {"Al": {"effective_coordination_number": 4.08, "oxygen_bond_angstrom": 1.77, "share_of_its_oxygens_on_Si": 0.38, "share_of_its_oxygens_on_Hf": 0.62}}, "Si_O_Si_bridges": 42, "oxygens_on_one_Si": 11, "O_O_bonds": 0}, "structure_from_the_learned_potentials": {"cell_angstrom": [10.5, 10.5, 27.0], "elements": "O Si O Si O O Si Si O Si O Si O O O O Si O O O O Si Si O O O Si O O O O O Si O O O O Si O O O O Si O O Si Si Si O O O Si O O Si O O O O O O Si Si O O O O O Si Si Si Si O O O O O Hf O Hf O Hf O O O O Hf O O O Hf O O O Hf Hf O O O O O Hf O O O Hf O O O O O Hf Hf Hf Hf Hf Hf O O Hf O O O O Hf Hf O Hf O O Hf O Hf O O O O Hf Hf Hf O O O O Al O O O O Al Al O O Al", "tags": "1100011110000011101010000110011010101000100101000000110010011111111111001212111211112212122112111112212212221221121221222122121222221111221212111111111111", "positions_angstrom": [[5.25, 9.311, 14.489], [3.346, 2.118, 14.256], [5.775, 4.204, 5.343], [0.482, 7.724, 5.986], [7.397, 4.171, 7.353], [2.943, 4.017, 9.855], [8.624, 0.663, 13.294], [4.252, 9.748, 13.357], [4.138, 4.681, 12.196], [7.151, 4.893, 5.906], [1.87, 5.605, 8.222], [2.647, 4.184, 8.232], [4.549, 8.046, 6.244], [10.038, 4.964, 7.218], [7.351, 2.507, 9.519], [5.81, 6.645, 13.348], [5.956, 7.006, 9.683], [0.224, 9.252, 5.442], [7.419, 7.727, 9.626], [6.677, 8.81, 7.357], [8.65, 9.835, 14.213], [1.114, 0.074, 5.895], [10.056, 5.0, 5.587], [2.691, 8.866, 8.147], [0.391, 0.531, 7.263], [0.822, 7.392, 12.003], [2.879, 4.958, 11.197], [0.072, 7.45, 7.562], [1.223, 1.496, 5.113], [10.359, 6.058, 9.776], [8.15, 0.781, 11.659], [8.544, 4.627, 5.082], [3.355, 9.246, 9.517], [0.797, 4.043, 5.106], [7.672, 1.766, 13.958], [3.434, 2.932, 5.398], [6.793, 10.199, 9.633], [5.918, 7.465, 6.875], [4.088, 4.281, 7.497], [10.306, 6.548, 5.104], [3.215, 8.509, 12.936], [8.363, 1.619, 7.448], [0.286, 5.98, 8.242], [9.457, 3.061, 11.287], [2.669, 10.062, 5.948], [5.611, 5.399, 12.369], [9.507, 0.617, 8.07], [7.537, 9.067, 8.703], [5.611, 6.534, 8.168], [2.092, 7.518, 5.934], [8.942, 9.605, 8.175], [4.738, 3.371, 6.3], [4.838, 2.68, 14.09], [9.71, 1.182, 9.558], [7.131, 2.637, 7.838], [1.788, 3.089, 7.36], [9.215, 5.845, 12.038], [5.706, 2.26, 7.071], [6.842, 6.506, 5.938], [4.878, 8.389, 9.949], [4.169, 0.145, 9.644], [8.598, 1.911, 10.535], [2.338, 7.873, 11.754], [3.021, 6.586, 10.976], [3.355, 0.552, 13.699], [2.266, 9.056, 10.638], [0.177, 0.203, 16.287], [5.907, 5.904, 10.811], [5.449, 10.029, 10.465], [0.116, 6.055, 11.376], [1.808, 2.898, 5.722], [3.081, 8.616, 6.582], [0.278, 5.454, 16.282], [1.874, 9.023, 21.914], [1.892, 2.737, 18.138], [5.374, 9.02, 21.91], [8.816, 8.043, 17.853], [0.058, 6.898, 17.709], [9.533, 3.917, 14.069], [3.625, 2.623, 21.476], [3.506, 8.066, 16.258], [3.581, 1.537, 17.746], [10.192, 1.158, 13.224], [3.703, 4.988, 16.481], [3.627, 4.093, 20.085], [7.126, 4.091, 20.094], [0.246, 2.939, 12.863], [1.883, 6.58, 21.858], [0.173, 8.243, 16.156], [0.124, 4.096, 20.097], [7.124, 2.618, 21.48], [7.043, 0.227, 16.375], [5.372, 8.027, 18.037], [8.874, 6.579, 21.865], [3.658, 6.72, 17.741], [0.054, 1.571, 17.737], [2.944, 2.432, 15.827], [6.932, 3.611, 15.842], [1.892, 5.464, 18.263], [1.878, 3.771, 21.906], [7.128, 1.366, 19.894], [5.328, 9.437, 16.526], [3.632, 6.621, 19.9], [0.117, 1.37, 19.899], [2.176, 2.86, 13.396], [5.377, 5.21, 20.382], [0.122, 9.341, 20.1], [7.127, 6.619, 19.903], [5.456, 5.399, 18.347], [3.623, 9.341, 20.093], [8.872, 3.77, 21.914], [9.06, 4.241, 16.232], [1.852, 4.115, 16.698], [3.626, 7.872, 21.486], [1.864, 9.33, 16.705], [0.124, 7.874, 21.493], [8.874, 5.211, 20.39], [1.838, 0.196, 18.262], [5.376, 1.327, 21.846], [7.124, 7.871, 21.49], [3.623, 1.366, 19.894], [8.727, 2.765, 17.682], [7.126, 9.338, 20.096], [5.376, 6.577, 21.859], [8.914, 9.526, 16.264], [0.123, 2.623, 21.484], [6.054, 6.012, 16.18], [5.375, 10.455, 20.377], [0.126, 6.622, 19.908], [8.872, 9.022, 21.918], [1.873, 10.458, 20.383], [5.372, 3.769, 21.906], [7.066, 6.917, 17.783], [1.829, 7.941, 18.13], [5.334, 0.277, 18.272], [8.734, 5.473, 17.952], [1.872, 1.331, 21.85], [8.873, 10.458, 20.384], [7.051, 1.607, 17.774], [1.877, 5.212, 20.384], [8.884, 0.259, 18.186], [8.87, 1.328, 21.857], [0.176, 2.97, 16.215], [5.264, 2.757, 17.573], [6.512, 2.953, 14.234], [6.78, 4.322, 12.915], [8.238, 5.98, 14.783], [5.233, 10.081, 12.019], [1.275, 4.838, 11.72], [8.44, 5.072, 13.334], [5.433, 4.415, 16.793], [3.599, 0.045, 16.407], [7.12, 8.206, 15.995], [6.73, 6.898, 14.844]]}, "structure_after_r2SCAN": {"cell_angstrom": [10.5, 10.5, 27.0], "elements": "O Si O Si O O Si Si O Si O Si O O O O Si O O O O Si Si O O O Si O O O O O Si O O O O Si O O O O Si O O Si Si Si O O O Si O O Si O O O O O O Si Si O O O O O Si Si Si Si O O O O O Hf O Hf O Hf O O O O Hf O O O Hf O O O Hf Hf O O O O O Hf O O O Hf O O O O O Hf Hf Hf Hf Hf Hf O O Hf O O O O Hf Hf O Hf O O Hf O Hf O O O O Hf Hf Hf O O O O Al O O O O Al Al O O Al", "tags": "1100011110000011101010000110011010101000100101000000110010011111111111001212111211112212122112111112212212221221121221222122121222221111221212111111111111", "positions_angstrom": [[4.941, 9.306, 14.395], [3.03, 2.11, 14.092], [5.775, 4.204, 5.343], [0.482, 7.724, 5.986], [7.397, 4.171, 7.353], [2.811, 3.992, 9.856], [8.324, 0.645, 13.246], [3.995, 9.769, 13.246], [3.89, 4.731, 12.17], [7.151, 4.893, 5.906], [1.87, 5.605, 8.222], [2.647, 4.184, 8.232], [4.549, 8.046, 6.244], [10.038, 4.964, 7.218], [7.274, 2.497, 9.487], [5.544, 6.731, 13.175], [5.897, 7.026, 9.681], [0.224, 9.252, 5.442], [7.366, 7.74, 9.644], [6.677, 8.81, 7.357], [8.253, 9.79, 14.091], [1.114, 0.074, 5.895], [10.056, 5.0, 5.587], [2.691, 8.866, 8.147], [0.391, 0.531, 7.263], [0.591, 7.445, 11.934], [2.638, 4.97, 11.171], [0.072, 7.45, 7.562], [1.223, 1.496, 5.113], [10.252, 6.06, 9.729], [7.956, 0.779, 11.581], [8.544, 4.627, 5.082], [3.296, 9.26, 9.53], [0.797, 4.043, 5.106], [7.361, 1.779, 13.832], [3.434, 2.932, 5.398], [6.733, 10.198, 9.586], [5.918, 7.465, 6.875], [4.088, 4.281, 7.497], [10.306, 6.548, 5.104], [3.008, 8.5, 12.833], [8.363, 1.619, 7.448], [0.286, 5.98, 8.242], [9.32, 3.066, 11.228], [2.669, 10.062, 5.948], [5.362, 5.427, 12.288], [9.507, 0.617, 8.07], [7.537, 9.067, 8.703], [5.611, 6.534, 8.168], [2.092, 7.518, 5.934], [8.942, 9.605, 8.175], [4.738, 3.371, 6.3], [4.528, 2.651, 13.934], [9.65, 1.164, 9.568], [7.131, 2.637, 7.838], [1.788, 3.089, 7.36], [8.967, 5.885, 11.934], [5.706, 2.26, 7.071], [6.842, 6.506, 5.938], [4.813, 8.393, 9.952], [4.118, 0.153, 9.595], [8.494, 1.89, 10.505], [2.114, 7.888, 11.664], [2.772, 6.593, 10.877], [3.056, 0.554, 13.507], [2.123, 9.096, 10.565], [-0.288, 0.187, 16.123], [5.728, 5.868, 10.729], [5.395, 10.059, 10.439], [-0.096, 6.081, 11.345], [1.808, 2.898, 5.722], [3.081, 8.616, 6.582], [-0.168, 5.432, 16.13], [1.38, 9.004, 21.737], [1.436, 2.718, 17.95], [4.88, 9.001, 21.733], [8.362, 8.017, 17.744], [-0.398, 6.876, 17.562], [9.17, 3.956, 13.957], [3.131, 2.604, 21.299], [3.054, 8.051, 16.087], [3.115, 1.517, 17.573], [9.893, 1.154, 13.237], [3.239, 4.988, 16.29], [3.133, 4.074, 19.908], [6.633, 4.072, 19.917], [-0.046, 2.926, 12.882], [1.389, 6.56, 21.682], [-0.3, 8.217, 16.014], [-0.37, 4.076, 19.921], [6.63, 2.599, 21.304], [6.579, 0.246, 16.219], [4.902, 8.003, 17.891], [8.38, 6.56, 21.689], [3.187, 6.709, 17.573], [-0.393, 1.547, 17.568], [2.536, 2.426, 15.623], [6.525, 3.614, 15.715], [1.419, 5.448, 18.086], [1.384, 3.752, 21.729], [6.635, 1.347, 19.718], [4.869, 9.43, 16.422], [3.139, 6.602, 19.723], [-0.377, 1.35, 19.723], [1.924, 2.86, 13.159], [4.883, 5.191, 20.205], [-0.372, 9.322, 19.923], [6.634, 6.6, 19.726], [4.978, 5.382, 18.159], [3.129, 9.322, 19.916], [8.379, 3.751, 21.737], [8.629, 4.223, 16.11], [1.405, 4.105, 16.535], [3.132, 7.853, 21.31], [1.396, 9.306, 16.532], [-0.37, 7.855, 21.317], [8.381, 5.192, 20.213], [1.369, 0.18, 18.073], [4.882, 1.308, 21.669], [6.631, 7.852, 21.313], [3.13, 1.347, 19.717], [8.295, 2.73, 17.518], [6.633, 9.319, 19.919], [4.882, 6.558, 21.683], [8.455, 9.504, 16.192], [-0.371, 2.604, 21.307], [5.61, 6.001, 15.986], [4.882, 10.436, 20.2], [-0.367, 6.602, 19.731], [8.379, 9.003, 21.741], [1.379, 10.439, 20.206], [4.878, 3.75, 21.73], [6.603, 6.887, 17.643], [1.373, 7.926, 17.954], [4.856, 0.279, 18.093], [8.267, 5.446, 17.793], [1.379, 1.312, 21.674], [8.379, 10.439, 20.207], [6.58, 1.62, 17.612], [1.384, 5.192, 20.207], [8.412, 0.234, 18.01], [8.377, 1.309, 21.68], [-0.253, 2.935, 16.019], [4.792, 2.755, 17.372], [6.188, 2.95, 14.111], [6.505, 4.345, 12.824], [7.862, 6.029, 14.671], [5.072, 10.12, 11.972], [1.047, 4.879, 11.694], [8.145, 5.149, 13.234], [4.968, 4.418, 16.608], [3.136, 0.031, 16.221], [6.695, 8.208, 15.908], [6.354, 6.938, 14.728]]}, "run_times": ["melt and quench of 2 cells with the learned potential PET-MAD, 64 runs (154 atoms): 1,910 to 7,190 s each on 4 vCPUs (AMD EPYC, Intel Xeon).", "r²SCAN relaxation, 128 runs (154 atoms): 103 to 840 s each on 16 vCPUs (AMD EPYC, Intel Xeon).", "HSE06 single point, 4 runs (154 atoms): 361 to 595 s each on 16 vCPUs (AMD EPYC)."]}